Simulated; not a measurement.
{"material": "amorphous Al₈₇Hf₁₃ oxide", "family": "amorphous high-κ oxides", "design": {"base": "Al", "second": "Hf", "second_percent": 13, "third": null, "third_percent": 0, "fourth": null, "fourth_percent": 0, "nitrogen": 0}, "nominal_atomic_percent": {"Al": 33.92, "Hf": 5.07, "O": 61.01}, "method": "One cell of this glass, which learned potentials quenched from the melt and DFT then relaxed. One cell's values scatter about the glass's. Springs kept the hot anions from pairing. So fast a quench leaves more disorder than a real glass has, and the composition may really crystallise or unmix. VASP then calculated the cells in r²SCAN+rVV10 at one k-point, without spin. A cell counts as relaxed if no force is over 0.15 eV/Å. A learned potential proposes how the ions follow a strain or a field, and directions in which it slides are pinned. That can leave one cell's modulus a fifth too high. The moduli are Voigt's averages, an upper bound. Neighbours are counted within 1.32 times the cation's usual distance to its three nearest anions, and their means are over the cations. The mean bond length averages each kind of bond's median. The formation energy is from the elements' crystals and molecules, whose runs had their own cutoff and k-meshes, with no correction. The electrons' responses are plain r²SCAN's. The spectrum is of independent electrons on a finer mesh, with the empty bands raised by HSE06's shift. Tauc's line is fitted where α is 30,000 to 200,000 per cm, and no gap is given where it ends well below the cells' lowest transitions. The index is at 633 nm, from ε∞ in a finite field, with that spectrum's dispersion.", "check_against_measurements": {"summary": "Against measurements on dense films and bulk glasses of oxides and oxynitrides, this method's mean error, and its root-mean-square error in a change, were: density 1% low and 5% (45 cases); Young's modulus 18% low and 21% (29 cases); index 1% high and 3% (34 cases); dielectric constant κ 3% low and 37% (76 cases); Tauc gap 13% low and 23% (31 cases, and 1 with no value). Over amorphous materials of all sorts, they were 1% high and 2% for 50 bond lengths, and 1% high and 13% for 53 coordination numbers. No formation energy or thermal conductivity was compared.", "properties": {"density": {"bar": "met", "least_change_taken_as_resolved": "12%"}, "Young's modulus": {"bar": "missed, with an error in a change of 21% (23% among films), against a bar of 11% and 64% for predicting no change", "least_change_taken_as_resolved": "26%"}, "refractive index": {"bar": "missed, with an error in a change of 4.1% among films, against a bar of 3.5% and 19% for predicting no change", "least_change_taken_as_resolved": "7%"}, "dielectric constant κ": {"bar": "missed, with an error in a change of 37% (45% among films), against a bar of 15% and 90% for predicting no change", "least_change_taken_as_resolved": "57%"}, "Tauc gap": {"bar": "missed, with an error in a change of 23%, against a bar of 9% and 39% for predicting no change", "least_change_taken_as_resolved": "26%"}, "mean bond length": {"bar": "missed, with an error in a change of 2.7% among films, against a bar of 2% and 22% for predicting no change", "least_change_taken_as_resolved": "4%"}, "mean coordination number": {"bar": "missed, with an error in a change of 13% (15% among films), against a bar of 10% and 69% for predicting no change", "least_change_taken_as_resolved": "17%"}}}, "atoms_in_the_cell": {"Al": 34, "Hf": 5, "O": 61}, "density_g_per_cm3": 4.295, "youngs_modulus_gpa": 171.744, "mean_coordination": 4.846, "mean_bond_length_angstrom": 1.867, "formation_energy_ev_per_atom": -3.297, "static_dielectric_constant": 10.249, "refractive_index": 1.754, "tauc_gap_ev": 5.792, "bulk_modulus_gpa": 143.858, "shear_modulus_gpa": 66.003, "electronic_dielectric_constant": 3.023, "hse06_gap_between_levels_at_gamma_ev": 5.155, "failures": [], "structure_from_the_learned_potential": {"cubic_cell_side_angstrom": 10.251, "positions_angstrom": {"Al": [[6.322, 8.034, 2.144], [7.623, 3.337, 2.418], [3.467, 3.245, 0.718], [4.031, 8.046, 6.477], [4.473, 5.143, 6.243], [4.82, 0.726, 2.301], [7.497, 0.253, 3.109], [0.275, 4.602, 3.089], [7.08, 10.174, 0.132], [2.035, 9.759, 1.606], [0.15, 6.347, 8.467], [6.81, 5.999, 4.106], [4.062, 6.366, 0.809], [8.089, 7.594, 9.718], [5.152, 2.666, 8.257], [1.12, 1.383, 6.112], [9.78, 9.766, 8.248], [5.465, 7.246, 8.807], [2.445, 8.186, 9.194], [1.52, 8.94, 5.975], [0.294, 1.887, 3.216], [9.206, 7.631, 3.879], [8.367, 7.272, 6.879], [3.75, 9.943, 4.516], [8.949, 4.813, 5.843], [8.974, 9.977, 5.299], [9.808, 10.108, 0.843], [4.307, 0.019, 9.459], [6.283, 4.335, 9.997], [9.255, 4.568, 0.331], [1.544, 4.391, 6.12], [0.663, 2.272, 9.098], [0.869, 6.807, 1.331], [2.744, 4.442, 8.819]], "Hf": [[3.525, 6.43, 3.653], [6.466, 2.526, 4.919], [8.254, 2.392, 7.875], [3.368, 3.004, 3.972], [6.489, 10.095, 7.012]], "O": [[4.989, 6.938, 2.261], [5.348, 0.321, 0.606], [2.859, 5.336, 5.371], [0.221, 2.451, 7.375], [6.007, 9.598, 2.864], [8.786, 9.218, 9.743], [0.769, 0.791, 1.923], [1.459, 5.117, 7.801], [10.227, 8.405, 5.248], [0.589, 8.662, 1.365], [4.732, 6.636, 7.257], [9.436, 3.216, 9.498], [3.214, 4.948, 0.187], [4.608, 1.304, 4.16], [7.19, 7.258, 8.254], [7.698, 8.717, 6.095], [0.191, 4.643, 4.991], [0.842, 10.155, 7.127], [5.694, 5.941, 10.082], [4.094, 4.107, 7.728], [8.198, 6.321, 5.227], [9.318, 3.157, 2.782], [8.763, 9.339, 3.556], [7.603, 4.214, 0.93], [8.648, 0.43, 7.114], [4.12, 1.276, 8.341], [5.03, 3.122, 10.132], [6.787, 3.698, 8.455], [3.404, 9.778, 2.71], [7.046, 4.303, 3.757], [9.199, 5.617, 7.349], [3.627, 2.085, 2.0], [0.425, 4.939, 1.28], [2.699, 9.712, 10.143], [4.912, 9.436, 5.829], [2.179, 2.922, 9.647], [3.936, 7.511, 9.742], [8.217, 0.466, 1.426], [1.47, 3.222, 3.228], [6.813, 8.322, 0.492], [7.405, 0.7, 4.884], [0.048, 6.48, 3.049], [2.531, 8.278, 7.419], [0.156, 0.661, 9.561], [3.019, 8.063, 4.935], [4.881, 3.672, 5.286], [2.193, 2.794, 5.744], [6.654, 1.937, 2.795], [9.779, 7.949, 7.863], [7.564, 7.11, 2.976], [2.242, 0.196, 5.212], [5.251, 6.245, 4.841], [1.265, 7.008, 9.717], [6.165, 1.867, 6.837], [10.117, 1.17, 4.78], [3.786, 4.594, 2.855], [9.13, 6.203, 9.921], [5.317, 9.094, 8.428], [7.113, 0.941, 8.938], [2.559, 6.873, 1.907], [8.079, 3.322, 6.014]]}}, "structure_relaxed_by_dft": {"cubic_cell_side_angstrom": 10.25, "positions_angstrom": {"Al": [[6.329, 8.029, 2.144], [7.614, 3.329, 2.409], [3.464, 3.253, 0.732], [4.036, 8.063, 6.497], [4.464, 5.147, 6.239], [4.836, 0.728, 2.3], [7.502, 0.257, 3.109], [0.275, 4.599, 3.089], [7.084, 10.173, 0.129], [2.039, 9.753, 1.613], [0.15, 6.342, 8.465], [6.809, 5.997, 4.101], [4.061, 6.364, 0.815], [8.087, 7.594, 9.718], [5.151, 2.662, 8.245], [1.127, 1.386, 6.113], [9.781, 9.763, 8.248], [5.458, 7.237, 8.807], [2.437, 8.182, 9.203], [1.527, 8.943, 5.974], [0.286, 1.883, 3.214], [9.211, 7.639, 3.874], [8.362, 7.27, 6.877], [3.757, 9.945, 4.517], [8.943, 4.811, 5.843], [8.977, 9.977, 5.298], [9.81, 10.104, 0.842], [4.308, 0.018, 9.457], [6.279, 4.328, 9.992], [9.253, 4.565, 0.334], [1.543, 4.401, 6.114], [0.667, 2.27, 9.096], [0.871, 6.804, 1.333], [2.745, 4.445, 8.821]], "Hf": [[3.522, 6.44, 3.658], [6.457, 2.529, 4.914], [8.266, 2.39, 7.867], [3.366, 2.998, 3.969], [6.491, 10.099, 7.013]], "O": [[4.996, 6.934, 2.264], [5.352, 0.32, 0.603], [2.854, 5.347, 5.371], [0.217, 2.444, 7.374], [6.013, 9.594, 2.865], [8.785, 9.218, 9.741], [0.77, 0.784, 1.927], [1.458, 5.117, 7.8], [10.235, 8.401, 5.24], [0.589, 8.657, 1.365], [4.727, 6.635, 7.254], [9.44, 3.219, 9.494], [3.209, 4.952, 0.191], [4.616, 1.305, 4.168], [7.185, 7.262, 8.254], [7.704, 8.718, 6.087], [0.186, 4.646, 4.987], [0.831, 10.154, 7.117], [5.694, 5.937, 10.081], [4.092, 4.109, 7.724], [8.181, 6.314, 5.236], [9.308, 3.15, 2.781], [8.77, 9.343, 3.552], [7.601, 4.208, 0.923], [8.643, 0.431, 7.113], [4.129, 1.264, 8.325], [5.022, 3.121, 10.128], [6.785, 3.685, 8.454], [3.408, 9.784, 2.715], [7.044, 4.299, 3.749], [9.198, 5.615, 7.349], [3.639, 2.087, 2.007], [0.424, 4.939, 1.28], [2.706, 9.704, 10.151], [4.924, 9.433, 5.819], [2.178, 2.925, 9.65], [3.931, 7.504, 9.743], [8.219, 0.468, 1.426], [1.465, 3.215, 3.227], [6.812, 8.325, 0.492], [7.415, 0.709, 4.878], [0.047, 6.477, 3.052], [2.531, 8.288, 7.431], [0.152, 0.665, 9.559], [3.018, 8.068, 4.95], [4.875, 3.678, 5.284], [2.192, 2.802, 5.746], [6.639, 1.929, 2.783], [9.775, 7.946, 7.864], [7.575, 7.111, 2.978], [2.254, 0.205, 5.223], [5.252, 6.24, 4.836], [1.259, 6.999, 9.721], [6.169, 1.867, 6.829], [10.121, 1.171, 4.782], [3.765, 4.598, 2.852], [9.12, 6.198, 9.922], [5.301, 9.082, 8.417], [7.107, 0.928, 8.927], [2.564, 6.882, 1.907], [8.068, 3.33, 6.02]]}}, "run_times": ["melt and quench on the learned potential PET-MAD-S 1.6, 3 runs (100 atoms): 2,833 to 3,027 s each on 4 vCPUs (Intel Xeon).", "r²SCAN+rVV10 relaxation in VASP, 6 runs (100 atoms): 230 to 399 s each on 16 vCPUs (AMD EPYC, Intel Xeon).", "r²SCAN response to a field in VASP, 4 runs (100 atoms): 511 to 1,479 s each on 16 vCPUs (AMD EPYC, Intel Xeon).", "r²SCAN+rVV10 force constants in VASP, 4 runs (100 atoms): 363 to 513 s each on 16 vCPUs (AMD EPYC, Intel Xeon).", "r²SCAN+rVV10 elastic constants in VASP, 6 runs (100 atoms): 562 to 718 s each on 16 vCPUs (AMD EPYC, Intel Xeon).", "HSE06 levels in VASP, 4 runs (100 atoms): 101 to 160 s each on 16 vCPUs (AMD EPYC, Intel Xeon).", "r²SCAN optical spectrum in VASP, 4 runs (100 atoms): 309 to 583 s each on 16 vCPUs (AMD EPYC, Intel Xeon).", "melt and quench on the learned potential PET-MAD-S 1.6 (with VASP's single points, to correct its pressure), 3 runs (100 atoms): 6,148 to 6,723 s each on 4 vCPUs (AMD EPYC)."]}